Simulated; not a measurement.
{"formula": "Ru2PdPt8", "space_group": "C2/m", "property": "plasma frequency and Fermi velocity", "method": {"name": "r²SCAN", "program": "The DFT code and BoltzTraP2 26.3.1", "known_error": "In our tests on 28 metals, its plasma frequencies missed the measured ones by 13% in the median and were mostly too high, most of all in the magnets Fe and FeSn, at 1.7 and 2.6 times the measured."}, "notes": ["These are the figures of the magnetic order that is given, and can change much with that order.", "The remaining notes are on the crystal's structure and ground state.", "The magnetic orders were compared without spin–orbit coupling, which is strong on Ru, and can change which is lowest."], "caution": "Some of these results are doubtful; see the notes after them.", "structure": {"cell": {"a": 14.126, "b": 3.888, "c": 6.198, "beta": 105.11}, "sites": [["Ru", "4i", 0.2708, 0, 0.3709], ["Pd", "2a", 0, 0, 0], ["Pt", "4i", 0.0945, 0, 0.4625], ["Pt", "4i", 0.1843, 0, 0.9171], ["Pt", "4i", 0.3612, 0, 0.8051], ["Pt", "4i", 0.4508, 0, 0.2697]], "relaxed_in": "r²SCAN", "starting_structure": "a calculated one from the Alexandria database"}, "values": {"plasma_frequency_eV": null, "rms_fermi_velocity_1e5_m_per_s": null, "resistivity_times_mean_free_path_1e-16_ohm_m2": null}, "ground_state": {"method": "r²SCAN", "program": "dft", "energy_above_hull_meV_per_atom": 10, "magnetic_order": "antiferromagnetic"}, "notes_on_the_results": {"notes": ["The sums over the Fermi surface are at 300 K, without spin–orbit coupling. The plasma frequency is Drude's, unscreened. All electrons are taken to have one mean free path λ, which isn't calculated. Correlations that make electrons heavier are left out. The figures below failed a check, so they are only a guide, and aren't given as values.", "The plasma frequency is 3.53 eV along b, 3.38 at 4° from the normal to the bc plane and 3.28 at 4° from c, with a root mean square of 3.40. The root-mean-square velocity is 2.32 × 10⁵ m/s. On their own k-mesh, these sums have 1.23 states per eV and atom at the Fermi level.", "The resistivity times λ is 9.87 × 10⁻¹⁶ Ω m² along b, 11.5 at 10° from the normal to the bc plane and 11.9 at 10° from c, with a harmonic mean of 11.0.", "These figures aren't quite converged: between the two densest k-meshes that were used, the lowest, the middle and the highest plasma frequency differ by 0.14, 0.11 and 0.12 eV, and their root mean square by 4%.", "These figures fail our check of the slopes at some points, where the interpolated ones are about 6% too shallow.", "The remaining notes are on the crystal's structure and ground state.", "Only some starts reach its moments, and DFT often gives such a metal moments that the real one lacks, so this one's may not be real.", "Spin–orbit coupling takes the ground state's largest spin moment from 0.61 to 0.39 μB."]}, "run_times": {"this_property": ["r²SCAN single point with band energies, 77 runs (22 atoms, 300 k-points, spin-polarised): from 82 s (bands at 69 k-points) to 3.5 min (bands at 250 k-points) on 16 vCPUs, summing to 3.1 h.", "BoltzTraP2, band interpolation and Boltzmann transport, 4 runs (22 atoms): from 7 s (38 bands, 69 irreducible k-points) to 17 s (40 bands, 1,326 irreducible k-points) on 4 vCPUs (AMD EPYC), summing to 40 s.", "BoltzTraP2, band interpolation and Boltzmann transport, 2 runs (22 atoms, 40 bands): 65 s (3,692 irreducible k-points) and 5.8 min (10,512 irreducible k-points) on 32 vCPUs (AMD EPYC).", "Together these used 54 vCPU-hours."]}}